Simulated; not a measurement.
{"formula": "Mg2VCo5B2", "space_group": "P4/mbm", "property": "orbital make-up of the electronic states", "method": {"name": "r²SCAN, with Löwdin's projections of the states", "program": "our DFT code", "known_error": "In our tests on 61 crystals, our DFT code and VASP agreed within 0.05 eV on a centre and 1 point on a share nine times in ten, but another choice of orbitals often changes a share by 10 to 60% of itself, and typically moves a centre by 0.1 eV, or by 0.3 for an early metal's d and 0.7 for a metal's p."}, "notes": ["Our DFT code projects the states on free atoms' orbitals, made orthogonal by Löwdin's method, and our own script averages over energy, so counts and shares are approximate.", "A shell's centre is the mean energy of the middle 80% of its filled states, over all its element's atoms, and its marks are the means around their 10% and 90% points. Its count includes its share of the bonds, so a formally empty shell has one too.", "Energies are from the Fermi level, and states are counted down to −12 eV, or −17 for V 3d and B 2p. A shell may have gaps between its marks, so its centre is a mean and needn't be a level. Weight in a distant band can pull a mark far out, and the centre too.", "Densities of states are of both spins, and are converged to about 5%, except beside narrow peaks and in dips. Those at the Fermi level are averaged over about 0.1 eV, so beside a steep edge they take in its tail.", "The rest of the states lies in shells that aren't named, such as most elements' outer s, or in no orbital, as between the atoms. Most metals' empty p shells aren't projected on, so their neighbours' counts and shares take in part of that weight.", "The remaining notes are on the crystal's structure and ground state.", "r²SCAN puts the magnetic metals Cr, Fe and Co too low in energy beside many of their compounds, so one that has been made can seem unstable, most of all where that element is among its competing phases."], "caution": "The crystal's structure or ground state is in some doubt; see the notes after the results.", "structure": {"cell": {"a": 8.664, "c": 2.802}, "sites": [["Mg", "4g", 0.1765, 0.6765, 0], ["V", "2a", 0, 0, 0], ["Co", "2c", 0, 0.5, 0.5], ["Co", "8j", 0.0683, 0.2164, 0.5], ["B", "4g", 0.3795, 0.8795, 0]], "relaxed_in": "r²SCAN", "starting_structure": "a calculated one from the Alexandria database"}, "values": {"filled_shells": {"V 3d": {"electrons_per_atom": 3.9, "centre_eV": -2.59, "lower_mark_eV": -4.1, "upper_mark_eV": -0.9}, "Co 3d": {"electrons_per_atom": 8.0, "centre_eV": -2.09, "lower_mark_eV": -4.2, "upper_mark_eV": -0.8}, "B 2p": {"electrons_per_atom": 2.9, "centre_eV": -4.41, "lower_mark_eV": -6.8, "upper_mark_eV": -1.6}}, "states_at_the_fermi_level_per_eV_per_atom": 0.25, "mean_states_per_eV_per_atom_in_ranges_from_the_fermi_level": {"−1.5 to 0 eV": 1.15, "−0.3 to 0 eV": 0.26, "0 to 0.3 eV": 0.24, "0 to 1.5 eV": 0.73}, "shares_at_the_fermi_level_percent": {"Co 3d": 63, "B 2p": 11, "V 3d": 9, "the rest": 17}, "states_at_the_fermi_level_per_eV_per_atom_of_its_element": {"V 3d": 0.22, "Co 3d": 0.32, "B 2p": 0.14}}, "ground_state": {"method": "r²SCAN", "program": "our DFT code", "energy_above_hull_meV_per_atom": 107, "magnetic_order": "ferrimagnetic", "kind_of_order_is_decided_in_this_method": false}, "notes_on_the_results": {"notes": ["Within 1.5 eV of the Fermi level the density of states, per eV and atom and averaged over about 0.1 eV, is highest (2.00) at −1.30 eV. It stays above half of that from −1.88 to −0.63 eV, which reaches beyond those 1.5 eV. Within 1.5 eV of the Fermi level it is lowest (0.23) at +0.15 eV.", "The remaining notes are on the crystal's structure and ground state.", "DFT often gives a metal weak moments that the real one lacks, so this one's may not be real."]}, "run_times": {"this_property": ["Our DFT code, r²SCAN single point with density of states, 2 runs (20 atoms, 1,472-point k-mesh for the density of states, spin-polarised): 10 min (931 k-points) and 20 min (208 k-points) on 16 vCPUs."]}}